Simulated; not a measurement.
{"formula": "CaAuIn3", "space_group": "I4mm", "property": "orbital make-up of the electronic states", "method": {"name": "r²SCAN, with Löwdin's projections of the states", "program": "our DFT code", "known_error": "In our tests on 61 crystals, our DFT code and VASP agreed within 0.05 eV on a centre and 1 point on a share nine times in ten, but another choice of orbitals often changes a share by 10 to 60% of itself, and typically moves a centre by 0.1 eV, or by 0.3 for an early metal's d and 0.7 for a metal's p."}, "notes": ["Our DFT code projects the states on free atoms' orbitals, made orthogonal by Löwdin's method, and our own script averages over energy, so counts and shares are approximate.", "A shell's centre is the mean energy of the middle 80% of its filled states, over all its element's atoms, and its marks are the means around their 10% and 90% points. Its count includes its share of the bonds, so a formally empty shell has one too.", "Energies are from the Fermi level, and states are counted down to −12 eV, or −17 for In 5s and In 5p. A shell may have gaps between its marks, so its centre is a mean and needn't be a level. Weight in a distant band can pull a mark far out, and the centre too.", "Densities of states are of both spins, and are converged to about 5%, except beside narrow peaks and in dips. Those at the Fermi level are averaged over about 0.1 eV, so beside a steep edge they take in its tail.", "The rest of the states lies in shells that aren't named, such as most elements' outer s, or in no orbital, as between the atoms. Most metals' empty p shells aren't projected on, so their neighbours' counts and shares take in part of that weight.", "The empty d shell of Ca is projected on for the shares, and not for the counts.", "The d shell of Ca is wide enough to take in part of the neighbours' states, so its weight at the Fermi level can be too high.", "These states are calculated without spin–orbit coupling, which would split Au 5d and In 5p."], "values": {"filled_shells": {"Au 5d": {"electrons_per_atom": 9.6, "centre_eV": -4.99, "lower_mark_eV": -5.8, "upper_mark_eV": -4.0}, "In 5s": {"electrons_per_atom": 1.2, "centre_eV": -5.64, "lower_mark_eV": -8.9, "upper_mark_eV": -1.7}, "In 5p": {"electrons_per_atom": 2.3, "centre_eV": -3.06, "lower_mark_eV": -7.4, "upper_mark_eV": -0.5}}, "states_at_the_fermi_level_per_eV_per_atom": 0.28, "mean_states_per_eV_per_atom_in_ranges_from_the_fermi_level": {"−1.5 to 0 eV": 0.44, "−0.3 to 0 eV": 0.33, "0 to 0.3 eV": 0.27, "0 to 1.5 eV": 0.31}, "shares_at_the_fermi_level_percent": {"In 5p": 63, "Ca 3d": 16, "In 5s": 8, "Au 5d": 4, "the rest": 9}, "states_at_the_fermi_level_per_eV_per_atom_of_its_element": {"Ca 3d": 0.22, "Au 5d": 0.054, "In 5s": 0.039, "In 5p": 0.3}}, "structure": {"cell": {"a": 4.426, "c": 12.874}, "sites": [["Ca", "2a", 0, 0, 0], ["Au", "2a", 0, 0, 0.4161], ["In", "2a", 0, 0, 0.6231], ["In", "4b", 0, 0.5, 0.2779]], "relaxed_in": "r²SCAN", "starting_structure": "a calculated one from the Alexandria database"}, "ground_state": {"method": "r²SCAN", "program": "our DFT code", "energy_above_hull_meV_per_atom": 28, "magnetic_order": "none"}, "notes_on_the_results": {"notes": ["Within 1.5 eV of the Fermi level the density of states, per eV and atom and averaged over about 0.1 eV, is highest (0.64) at +1.40 eV. Within 1.5 eV of the Fermi level it is lowest (0.19) at +0.85 eV."]}, "run_times": {"this_property": ["Our DFT code, r²SCAN single point with density of states, 2 runs (5 atoms, 9×9×9 k-mesh, 16×16×16 k-mesh for the density of states): 18 to 20 s each on 16 vCPUs (AMD EPYC).", "Of these, the runs added for the analysis of the shells (methods run: r²SCAN) used 4.8 vCPU-minutes.", "Of these, the runs added for the analysis of the Fermi level (methods run: r²SCAN) used 5.3 vCPU-minutes.", "A calculation may also rest on runs that weren't added for it."]}}